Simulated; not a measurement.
{"formula": "C14H12Br4Hg2N4", "space_group": "P-1", "property": "relaxed structure and formation energy", "method": {"name": "r²SCAN+rVV10", "program": "dft", "known_error": "On molecular and organic crystals with hydrogen in our tests, none with a Hubbard U, it put 14 formation energies 0.1 eV per atom below their measured enthalpies, and made volumes 5% too small, on average. Its competing phases and elements may have used any of our builds. Put on one zero, their energies agreed within 0.13 meV per atom in nine of ten, but about one magnetic run in fifty ended in another state."}, "notes": ["The values with spin–orbit coupling rest on a further run, with no atom moved. All the others leave it out.", "The hull is built from a list of measured and predicted phases of these elements, in the same method. Most of those were relaxed by a learned potential and then loosely by DFT, which in a few left the potential's cell as it was.", "The formation energy leaves out zero-point energy, which matters with so much hydrogen.", "The cohesive energy is relative to free atoms, and not to free molecules.", "An organic compound can lie far above the hull and still keep, since its bonds change only over high barriers.", "The groups are judged by their atoms' distances, and leave out bonds to metals.", "A label such as Hg1 counts that element's sites, in the structure's order.", "Our list of phases has no other structure of this formula, so none was compared.", "In a crystal of molecules, the gap in r²SCAN+rVV10 was typically 35 to 45% narrower than by G₀W₀ in our tests."], "structure": {"cell": {"a": 7.401, "b": 9.069, "c": 15.523, "alpha": 106.3, "beta": 94.86, "gamma": 107.32}, "sites": [["Hg", "2i", 0.1109, 0.1393, 0.1259], ["Hg", "2i", 0.3445, 0.4369, 0.3644], ["C", "2i", 0.0083, 0.2586, 0.8366], ["C", "2i", 0.0832, 0.3552, 0.7839], ["C", "2i", 0.0732, 0.3138, 0.9304], ["C", "2i", 0.1716, 0.8957, 0.4878], ["C", "2i", 0.2012, 0.7468, 0.4591], ["C", "2i", 0.2236, 0.5074, 0.8255], ["C", "2i", 0.217, 0.4651, 0.9725], ["C", "2i", 0.2631, 0.0163, 0.4521], ["C", "2i", 0.2915, 0.5616, 0.9189], ["C", "2i", 0.288, 0.5233, 0.0707], ["C", "2i", 0.3795, 0.983, 0.3889], ["C", "2i", 0.401, 0.6784, 0.1265], ["C", "2i", 0.4009, 0.8305, 0.3632], ["C", "2i", 0.4691, 0.208, 0.7033], ["N", "2i", 0.2521, 0.4279, 0.1255], ["N", "2i", 0.3136, 0.7148, 0.3986], ["N", "2i", 0.3362, 0.5146, 0.2097], ["N", "2i", 0.4255, 0.666, 0.2107], ["H", "2i", 0.0318, 0.3134, 0.7107], ["H", "2i", 0.0084, 0.2408, 0.9714], ["H", "2i", 0.1038, 0.8589, 0.1952], ["H", "2i", 0.0818, 0.9153, 0.5384], ["H", "2i", 0.1351, 0.6504, 0.4866], ["H", "2i", 0.2475, 0.1358, 0.4737], ["H", "2i", 0.2808, 0.5841, 0.7851], ["H", "2i", 0.4033, 0.6796, 0.9498], ["H", "2i", 0.364, 0.2517, 0.6739], ["H", "2i", 0.3927, 0.0999, 0.7202], ["H", "2i", 0.4534, 0.0744, 0.3598], ["H", "2i", 0.4616, 0.7922, 0.1135], ["Br", "2i", -0.0013, 0.255, 0.3188], ["Br", "2i", 0.2359, 0.9722, 0.9472], ["Br", "2i", 0.2993, 0.4652, 0.5774], ["Br", "2i", 0.4233, 0.142, 0.2036]], "relaxed_in": "r²SCAN+rVV10", "before_relaxation": {"source": "a measured one from the Crystallography Open Database", "space_group": "P-1", "cell": {"a": 7.634, "b": 9.31, "c": 15.648, "alpha": 106.34, "beta": 93.27, "gamma": 109.44}, "sites": [["Hg", "2i", 0.116, 0.1411, 0.1261], ["Hg", "2i", 0.3497, 0.4453, 0.3642], ["C", "2i", 0.0171, 0.2677, 0.8408], ["C", "2i", 0.0786, 0.3648, 0.7902], ["C", "2i", 0.084, 0.317, 0.9311], ["C", "2i", 0.1766, 0.8913, 0.4794], ["C", "2i", 0.2079, 0.7458, 0.4543], ["C", "2i", 0.2108, 0.5161, 0.8317], ["C", "2i", 0.2182, 0.4676, 0.9744], ["C", "2i", 0.263, 0.0054, 0.4436], ["C", "2i", 0.2828, 0.5665, 0.9224], ["C", "2i", 0.2925, 0.5252, 0.0715], ["C", "2i", 0.3794, 0.9739, 0.3811], ["C", "2i", 0.4018, 0.6772, 0.1256], ["C", "2i", 0.408, 0.8283, 0.3586], ["C", "2i", 0.4673, 0.2105, 0.7074], ["N", "2i", 0.2616, 0.4274, 0.1247], ["N", "2i", 0.3219, 0.7146, 0.3951], ["N", "2i", 0.3473, 0.5122, 0.2067], ["N", "2i", 0.4315, 0.6638, 0.2081], ["H", "2i", 0.0324, 0.33, 0.7287], ["H", "2i", 0.0382, 0.2476, 0.9642], ["H", "2i", 0.0726, 0.8349, 0.1865], ["H", "2i", 0.0963, 0.9082, 0.5204], ["H", "2i", 0.1471, 0.6676, 0.4798], ["H", "2i", 0.2468, 0.1035, 0.4601], ["H", "2i", 0.2523, 0.5853, 0.7981], ["H", "2i", 0.3755, 0.6679, 0.949], ["H", "2i", 0.3775, 0.244, 0.6796], ["H", "2i", 0.3967, 0.1138, 0.7208], ["H", "2i", 0.4383, 0.0504, 0.3541], ["H", "2i", 0.446, 0.7696, 0.109], ["Br", "2i", 0.0158, 0.2682, 0.3263], ["Br", "2i", 0.2189, 0.9646, 0.937], ["Br", "2i", 0.3106, 0.4705, 0.5825], ["Br", "2i", 0.411, 0.1385, 0.195]]}}, "values": {"formation_energy_eV_per_atom": -0.06, "energy_above_hull_meV_per_atom": 268, "cohesive_energy_eV_per_atom": 4.58, "band_gap_eV": 2.7, "gap_is_direct": false, "least_direct_gap_eV": 2.77, "density_g_per_cm3": 3.39, "volume_Å3_per_atom": 13.03, "magnetic_order": "none", "formation_energy_with_spin_orbit_eV_per_atom": -0.06, "band_gap_with_spin_orbit_eV": 2.71, "least_direct_gap_with_spin_orbit_eV": 2.77, "covalent_groups_of_non_metals_per_formula_unit": {"C14H12N4": 1}, "dimensions_of_bonding": 0, "is_polar": false, "nearest_neighbours_Å": {"C–H": 1.08, "N–N": 1.31, "C–N": 1.33, "C–C": 1.39, "Hg–Br": 2.49}, "neighbours": {"Hg1": "4 Br (2 at 2.49 to 2.51 and 2 at 3.12 to 3.15 Å) and 1 N at 2.52 Å [1 more N at 3.13 Å]", "Hg2": "4 Br (2 at 2.51, 1 at 3.30 and 1 at 3.34 Å) and 2 N at 2.51 and 2.69 Å", "C1, C2, C3, C4, C6, C8, C9 and C11": "1 H at 1.08 to 1.09 Å and 2 C at 1.39 to 1.40 Å (C–C–C 119 to 121°)", "C5 and C12": "1 H at 1.08 Å, 1 N at 1.33 to 1.34 Å and 1 C at 1.39 Å (N–C–C 105 to 123°)", "C7": "3 C (2 at 1.40 and 1 at 1.46 Å)", "C10 and C13": "1 N at 1.34 to 1.36 Å and 2 C at 1.39 to 1.51 Å", "C14": "2 H at 1.09 Å (109° apart), 1 N at 1.46 Å and 1 C at 1.51 Å (N–C–C 113°)", "N1": "1 N at 1.31 Å, 1 C at 1.36 Å (N–N–C 110°) and 1 Hg at 2.52 Å", "N2": "2 C at 1.33 and 1.34 Å (119° apart) and 1 Hg at 2.51 Å", "N3": "2 N at 1.31 and 1.33 Å (107° apart) and 1 Hg at 2.69 Å", "N4": "1 N at 1.33 Å and 2 C at 1.34 and 1.46 Å", "H1, H2, H3, H4, H5, H6, H7, H8, H9, H10, H11 and H12": "1 C at 1.08 to 1.09 Å", "Br1, Br2, Br3 and Br4": "2 Hg (1 at 2.49 to 2.51 and 1 at 3.12 to 3.34 Å) (80 to 94° apart)"}, "shortest_distances_of_other_pairs_Å": {"Hg–C": 3.3, "Hg–Hg": 3.81}, "lowest_mixture_of_other_formulas": [{"formula": "NH4Br", "space_group": "P-43m", "share_of_atoms": 0.5, "formation_energy_eV_per_atom": -0.6, "structure_is_from": "the Materials Project"}, {"formula": "C", "share_of_atoms": 0.389}, {"formula": "HgBr", "space_group": "I4/mmm", "share_of_atoms": 0.056, "formation_energy_eV_per_atom": -0.492, "structure_is_from": "the Materials Project"}, {"formula": "N2", "space_group": "P4_2/mnm", "share_of_atoms": 0.028, "formation_energy_eV_per_atom": -0.047, "structure_is_from": "the Materials Project"}, {"formula": "Hg", "share_of_atoms": 0.028}], "energy_above_that_mixture_meV_per_atom": 268}, "measured": ["Measured at an unlisted temperature: a = 7.634 Å, b = 9.310 Å, c = 15.648 Å, α = 106.34°, β = 93.27° and γ = 109.44° (Urankar et al., Crystal Growth & Design, 2010; COD 4502083). The relaxed volume is 5.4% smaller. In the measured cell, the relaxed fractional coordinates put every atom but H within 0.18 Å of its measured place, and every H within 0.32 Å. A measured place of H is often rough, above all where it was found with X-rays, which hardly see H and put it too near the atom that it is bonded to. One Hg atom's 2 nearest Br in the measured crystal lie at a mean of 2.45 Å, and in the relaxed one the same atoms lie at a mean of 2.50 Å. Either the calculation or the measurement may be at fault, since published coordinates are often much less sure than the cell."], "notes_on_the_results": {"notes": ["DFT reaches this structure both by itself and after a learned potential has taken the relaxation's first steps. No distortion of lower symmetry was looked for, except any that an order of spins or orbitals brings, so the crystal may be unstable against one.", "Its volume ends 5% smaller than in the measured structure from which it began. The calculation leaves out thermal and zero-point expansion.", "Through its 1 N and 4 Br, Hg1 shares edges with 2 Hg. Through its 2 N and 4 Br, Hg2 shares edges with 2 Hg. That count leaves out C.", "The strongest bonds, judged by their lengths, form separate Hg₂C₁₄N₄H₁₂Br₄ groups, and the shortest contact between those is H–H at 2.32 Å. Between atoms other than H it is Hg–Br at 3.12 Å.", "The formation energy is relative to solid Hg, graphite, N₂ molecules, H₂ molecules and solid Br₂.", "No moments survive from a start with parallel spins.", "The band gap is indirect, from the zone-boundary point k = (0.5, 0, 0) to Γ. The least direct gap lies at Γ. Here k is in the reciprocal axes of the conventional cell."]}, "run_times": {"relaxation_and_ground_state": ["The learned potential PET-MAD, first guess at the structure, which DFT may not use (72 atoms): 69 s on 4 vCPUs (AMD EPYC).", "r²SCAN+rVV10 single point, 3 runs (72 atoms): from 18 s (8 k-points) to 34 s (12 k-points, spin-polarised) on 16 vCPUs (Intel Xeon), summing to 85 s.", "r²SCAN+rVV10 relaxation, 5 runs (72 atoms): from 22 s (18 k-points, 2 steps) to 84 s (48 k-points, 2 steps) on 16 vCPUs (Intel Xeon), summing to 4.4 min.", "r²SCAN+rVV10 single point with band energies, 2 runs (72 atoms, 18 k-points): 45 s (bands at 59 k-points) and 51 s (bands at 37 k-points) on 16 vCPUs (Intel Xeon).", "r²SCAN+rVV10+SOC single point with band energies (72 atoms, 8 k-points, bands at 11 k-points): 87 s on 16 vCPUs (Intel Xeon).", "Together these used 2.4 vCPU-hours."]}}